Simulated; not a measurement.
{"material": "PdH on GaN(0001)", "family": "contacts to nitride semiconductors", "design": {"semiconductor": "GaN", "face": "(0001)", "contact": "PdH"}, "name": "PdH on GaN(0001)", "semiconductor": "GaN", "semiconductor_face": "(0001)", "contact": "PdH", "contact_structure": "relaxed from COD 1539199", "contact_space_group": "Fm-3m", "spin": "none, so any magnetic order is left out", "terminating_element": null, "segregated_element": null, "method": "Periodic cells of alternating semiconductor and contact, each with two interfaces and its own orientation of the contact, which takes the strain. The learned potential PET-MAD chose each cell's endings and arrangement. Our DFT code then relaxed all but the semiconductor's middle in r²SCAN (PAW, 480 eV). A barrier joins r²SCAN's Fermi level to the bulk's HSE06 band edges through the electrostatic potential in that middle, with spin–orbit coupling in the valence edge. It is the named face's, and the interface energy is the mean of that face's and the opposite one's. The interface energy is against the bulk semiconductor and the strained contact, whose strain energy is the learned potential's, at the chemical potentials given, which are in the middle of any range that is left free, and against the pure element for any added atoms. That with no reservoir has each cell at the potentials that favour it least, of those that the two crystals allow. A relaxation has settled once its forces are under 0.12 eV/Å and the next step promises under 0.03 eV, or once they are under 0.35 eV/Å and two steps have gained under 0.03 eV.", "check_against_measurements": {"summary": "This method failed its comparison with measurements on such contacts. Against published electron barriers of 13 contacts on GaN and AlN, it was 1.16 eV off (root mean square), though studies of n-type and p-type layers differ by more than that among themselves. Within one study, the difference between two contacts was 1.00 eV off, which is worse than the 0.42 eV of predicting none. AlGaN₂, BN, most compounds and interface energies are unchecked. That comparison came before the search was made to favour stoichiometric faces, and a rerun of most of its cases was still worse than predicting none. The calculated gaps of GaN and AlN are 3.15 and 5.61 eV, against a measured 3.43 (Liu et al., MRS Proceedings) and 6.02 (Physical Review B 82, 075208, 2010). So these values are this method's, and aren't known to be a real contact's.", "properties": {}}, "notes": ["with one cell, the barrier is that of the arrangement found, and another search could give a different one", "on this polar face the barrier is rough, as the potential's slope in the semiconductor's middle is followed in a straight line to the face", "every interface is clean and at 0 K; the search lets the outer 3 to 4 Å of each crystal mix, which for a reactive metal can take up most or all of the contact, as that may be only 11 Å thick", "the search is short and can miss the lowest arrangement, and the barriers have no image lowering or band bending", "the k-mesh is shifted to leave out the zone's centre, so states at a band's very edge aren't sampled; a negative barrier means that the Fermi level lies in the band, and its size is rough", "VASP supplied the band edges' small steps from the k-mesh to the true extrema, and the spin–orbit shift", "in choosing the cells, any more or less N than a stoichiometric face has was priced at whichever end of the semiconductor's range of chemical potentials favours it least", "the search could add or remove outer atoms, so the element that meets the contact needn't be the one that usually ends this face"], "electron_barrier_eV": 1.7, "hole_barrier_eV": 1.45, "hse06_band_gap_eV": 3.15, "interface_energy_J_per_m2": 0.26, "interface_energy_with_no_reservoir_J_per_m2": 0.26, "values_are": "means over the cells", "cells_without_a_result": 0, "barrier_standard_error_eV": 0.27, "barrier_standard_error_is": "from the 0.27 eV by which such a contact's cells usually scatter", "chemical_potentials_against_the_elements_eV": {"Ga": -0.65, "N": -0.65, "Pd": -0.07, "H": -0.07}, "cells": [{"contact_face": "(111)", "contact_strains_percent": [-3.0, -3.0], "area_angstrom2": 61.6, "formula": "H46Ga63N63Pd45", "electron_barrier_eV": 1.7, "hole_barrier_eV": 1.45, "interface_energy_J_per_m2": 0.26, "rough_electron_barrier_at_the_opposite_face_eV": -0.64, "k_mesh": [4, 4, 1], "largest_force_eV_per_angstrom": 0.104, "relaxation_settled": true, "thickest_mixed_layer_angstrom": 0.0, "contact_atoms": 91, "contact_atoms_over_3.6_angstrom_from_the_semiconductors": 56, "structure_from_the_learned_potential": {"lattice_angstrom": [[-1.594, 8.284, 0.0], [-6.377, -5.523, 0.0], [3.175, -0.63, 37.133]], "species": ["H", "H", "H", "Pd", "Pd", "Pd", "Pd", "Pd", "Pd", "Pd", "Pd", "Pd", "H", "H", "H", "H", "H", "H", "H", "H", "H", "H", "H", "H", "H", "H", "H", "N", "N", "N", "N", "N", "N", "N", "Ga", "Ga", "Ga", "Ga", "Ga", "Ga", "Ga", "N", "N", "N", "N", "N", "N", "N", "Ga", "Ga", "Ga", "Ga", "Ga", "Ga", "Ga", "N", "N", "N", "N", "N", "N", "N", "Ga", "Ga", "Ga", "Ga", "Ga", "Ga", "Ga", "N", "N", "N", "N", "N", "N", "N", "Ga", "Ga", "Ga", "Ga", "Ga", "Ga", "Ga", "N", "N", "N", "N", "N", "N", "N", "Ga", "Ga", "Ga", "Ga", "Ga", "Ga", "Ga", "N", "N", "N", "N", "N", "N", "N", "Ga", "Ga", "Ga", "Ga", "Ga", "Ga", "Ga", "N", "N", "N", "N", "N", "N", "N", "Ga", "Ga", "Ga", "Ga", "Ga", "Ga", "Ga", "N", "N", "N", "N", "N", "N", "N", "Ga", "Ga", "Ga", "Ga", "Ga", "Ga", "Ga", "N", "N", "N", "N", "N", "N", "N", "Ga", "Ga", "Ga", "Ga", "Ga", "Ga", "Ga", "H", "H", "H", "Pd", "Pd", "Pd", "Pd", "Pd", "Pd", "Pd", "Pd", "Pd", "H", "H", "H", "H", "H", "H", "H", "Pd", "Pd", "Pd", "Pd", "Pd", "Pd", "Pd", "Pd", "Pd", "H", "H", "H", "H", "H", "H", "H", "H", "H", "Pd", "Pd", "Pd", "Pd", "Pd", "Pd", "Pd", "Pd", "Pd", "H", "H", "H", "H", "H", "H", "H", "H", "H", "Pd", "Pd", "Pd", "Pd", "Pd", "Pd", "Pd", "Pd", "Pd"], "cartesian_positions_angstrom": [[-1.568, -0.926, -15.818], [-3.704, -2.975, -15.719], [-6.949, -3.433, -15.014], [-3.8, 1.549, -14.318], [-5.892, -0.292, -14.306], [-6.39, 2.45, -14.37], [-4.318, 4.245, -14.313], [-1.665, 3.369, -14.265], [-2.156, 6.121, -14.188], [-3.24, -1.234, -14.121], [-5.341, -3.063, -14.199], [-1.11, 0.584, -14.106], [-6.915, 1.012, -13.506], [-4.321, 0.06, -13.475], [-6.418, -1.762, -13.473], [-2.312, 1.804, -13.457], [-2.768, 4.563, -13.481], [-7.352, 3.587, -13.463], [-3.687, -2.843, -13.404], [-1.624, -0.973, -13.321], [-4.776, 2.76, -11.716], [-6.369, -0.012, -11.701], [-1.573, 2.755, -11.697], [-3.166, -0.011, -11.688], [-3.184, 5.539, -11.69], [-4.78, -2.752, -11.689], [-0.004, -0.014, -11.688], [-4.777, 2.76, -10.686], [-6.371, -0.003, -10.671], [-3.179, -0.002, -10.658], [-1.582, 2.761, -10.666], [-3.183, 5.525, -10.66], [-4.779, -2.758, -10.658], [-1.59, 8.281, -10.658], [-3.181, 1.843, -10.058], [-6.369, 1.839, -10.056], [-4.777, 4.6, -10.055], [-4.777, -0.918, -10.045], [-1.588, 4.602, -10.05], [-6.369, -3.684, -10.044], [-1.588, -0.921, -10.038], [-3.184, 1.843, -8.126], [-4.778, 4.601, -8.124], [-6.369, 1.842, -8.124], [-4.777, -0.918, -8.116], [-1.59, 4.602, -8.119], [-6.373, -3.682, -8.116], [-1.59, -0.92, -8.111], [-4.776, 2.762, -7.449], [-4.777, -2.76, -7.448], [-6.373, 0.002, -7.448], [-1.59, 2.762, -7.447], [-7.964, 2.761, -7.446], [-3.184, 0.004, -7.445], [-3.185, 5.522, -7.446], [-4.78, -2.761, -5.516], [-6.375, 0.001, -5.517], [-3.186, 0.001, -5.514], [-4.781, 2.762, -5.517], [0.004, 0.0, -5.515], [-1.592, 2.762, -5.516], [-3.186, 5.522, -5.516], [-6.374, -3.681, -4.858], [-1.591, 4.603, -4.858], [-4.78, -0.92, -4.858], [-6.374, 1.841, -4.857], [-1.591, -0.92, -4.858], [-3.186, 1.842, -4.858], [-4.78, 4.603, -4.858], [-6.377, -3.682, -2.917], [-1.594, 4.602, -2.917], [-4.783, -0.92, -2.917], [-6.377, 1.841, -2.917], [-1.594, -0.92, -2.917], [-3.188, 1.841, -2.917], [-4.783, 4.602, -2.917], [-4.783, -2.761, -2.277], [-6.377, 0.0, -2.277], [-3.188, 0.0, -2.277], [-4.783, 2.761, -2.277], [0.0, 0.0, -2.277], [-1.594, 2.761, -2.277], [-3.188, 5.522, -2.277], [-4.783, -2.761, -0.32], [-6.377, 0.0, -0.32], [-3.188, 0.0, -0.32], [-4.783, 2.761, -0.32], [0.0, 0.0, -0.32], [-1.594, 2.761, -0.32], [-3.188, 5.522, -0.32], [-6.377, -3.682, 0.32], [-1.594, 4.602, 0.32], [-4.783, -0.92, 0.32], [-6.377, 1.841, 0.32], [-1.594, -0.92, 0.32], [-3.188, 1.841, 0.32], [-4.783, 4.602, 0.32], [-6.377, -3.682, 2.277], [-1.594, 4.602, 2.277], [-4.783, -0.92, 2.277], [-6.377, 1.841, 2.277], [-1.594, -0.92, 2.277], [-3.188, 1.841, 2.277], [-4.783, 4.602, 2.277], [-4.783, -2.761, 2.917], [-6.377, 0.0, 2.917], [-3.188, 0.0, 2.917], [-4.783, 2.761, 2.917], [0.0, 0.0, 2.917], [-1.594, 2.761, 2.917], [-3.188, 5.522, 2.917], [-4.784, -2.761, 4.875], [-6.378, 0.0, 4.872], [-3.189, -0.002, 4.872], [-4.786, 2.761, 4.872], [-0.001, -0.0, 4.872], [-1.595, 2.762, 4.872], [-3.189, 5.522, 4.872], [-6.379, -3.683, 5.508], [-1.594, 4.604, 5.507], [-4.785, -0.917, 5.509], [-6.379, 1.84, 5.508], [-1.594, -0.92, 5.507], [-3.189, 1.841, 5.501], [-4.782, 4.602, 5.508], [-3.19, 1.841, 7.454], [-1.592, -0.919, 7.465], [-1.597, 4.605, 7.464], [-6.381, 1.836, 7.466], [-6.383, -3.685, 7.467], [-4.781, 4.6, 7.467], [-4.787, -0.914, 7.468], [-4.786, -2.76, 8.08], [-4.783, 2.752, 8.088], [-3.184, 0.007, 8.09], [-1.604, 2.766, 8.091], [-3.186, 5.528, 8.099], [-1.592, 8.28, 8.104], [-6.387, -0.0, 8.108], [-4.789, -2.76, 10.034], [-1.613, 2.766, 10.047], [-4.782, 2.743, 10.045], [-3.182, 0.01, 10.046], [-3.19, 5.533, 10.067], [-6.394, -0.007, 10.082], [-7.963, 2.756, 10.076], [-4.782, 4.582, 10.649], [-4.77, -0.907, 10.665], [-6.401, -3.673, 10.664], [-1.598, -0.896, 10.757], [-6.357, 1.829, 10.767], [-1.622, 4.591, 10.773], [-3.192, 1.84, 10.786], [-3.264, -2.416, 12.422], [-5.875, -1.59, 12.486], [-5.271, -4.258, 12.464], [-2.662, 3.373, 12.942], [-2.14, 0.617, 12.953], [-4.801, 1.531, 12.963], [-3.179, 6.161, 13.055], [-7.455, 2.423, 13.082], [-6.96, -0.295, 13.128], [-5.267, 4.278, 13.103], [-4.291, -1.164, 13.126], [-6.438, -3.114, 13.131], [-1.184, -0.59, 14.005], [-6.304, 1.4, 14.07], [-2.116, 4.785, 14.082], [-3.759, 0.265, 14.621], [-1.551, 2.15, 14.616], [-4.3, 3.06, 14.603], [-3.208, -2.481, 14.802], [-3.18, 1.826, 15.395], [-2.649, -0.919, 15.508], [-3.671, 4.588, 15.465], [-1.584, 6.44, 15.575], [-1.047, 3.661, 15.542], [-5.844, 2.733, 15.477], [-0.531, 0.888, 15.538], [-5.318, -0.012, 15.591], [-4.779, -2.791, 15.606], [-3.189, 6.116, 17.093], [-5.391, 4.313, 17.049], [-2.612, 3.379, 17.055], [-7.551, 2.357, 16.755], [-4.845, 1.482, 17.029], [-2.129, 0.551, 17.108], [-7.001, -0.164, 16.753], [-4.546, -1.295, 16.68], [-6.436, -3.143, 16.513], [-4.252, 3.055, 17.869], [-6.382, 1.223, 17.998], [-3.713, 0.306, 17.985], [-2.11, 4.893, 17.973], [-5.827, -1.548, 18.064], [-3.171, -2.463, 17.978], [-1.589, 2.134, 17.972], [-5.327, -4.326, 17.967], [-1.057, -0.63, 18.009], [-3.736, 4.613, 19.501], [-5.951, 2.68, 19.435], [-3.21, 1.671, 19.399], [-1.644, 6.446, 19.585], [-5.286, -0.131, 19.456], [-2.714, -0.982, 19.617], [-1.032, 3.491, 19.307], [-4.903, -2.687, 19.462], [-0.564, 0.92, 19.52], [-4.811, 1.499, 20.417], [-6.934, -0.343, 20.48], [-4.28, -1.26, 20.498], [-2.696, 3.325, 20.388], [-6.422, -3.102, 20.459], [-5.36, 4.266, 20.316], [-2.155, 0.582, 20.452], [-7.476, 2.435, 20.5], [-3.216, 6.096, 20.489]]}, "structure_relaxed_in_r2scan": {"lattice_angstrom": [[-1.594, 8.284, 0.0], [-6.377, -5.523, 0.0], [3.153, -0.675, 36.94]], "species": ["H", "H", "H", "Pd", "Pd", "Pd", "Pd", "Pd", "Pd", "Pd", "Pd", "Pd", "H", "H", "H", "H", "H", "H", "H", "H", "H", "H", "H", "H", "H", "H", "H", "N", "N", "N", "N", "N", "N", "N", "Ga", "Ga", "Ga", "Ga", "Ga", "Ga", "Ga", "N", "N", "N", "N", "N", "N", "N", "Ga", "Ga", "Ga", "Ga", "Ga", "Ga", "Ga", "N", "N", "N", "N", "N", "N", "N", "Ga", "Ga", "Ga", "Ga", "Ga", "Ga", "Ga", "N", "N", "N", "N", "N", "N", "N", "Ga", "Ga", "Ga", "Ga", "Ga", "Ga", "Ga", "N", "N", "N", "N", "N", "N", "N", "Ga", "Ga", "Ga", "Ga", "Ga", "Ga", "Ga", "N", "N", "N", "N", "N", "N", "N", "Ga", "Ga", "Ga", "Ga", "Ga", "Ga", "Ga", "N", "N", "N", "N", "N", "N", "N", "Ga", "Ga", "Ga", "Ga", "Ga", "Ga", "Ga", "N", "N", "N", "N", "N", "N", "N", "Ga", "Ga", "Ga", "Ga", "Ga", "Ga", "Ga", "N", "N", "N", "N", "N", "N", "N", "Ga", "Ga", "Ga", "Ga", "Ga", "Ga", "Ga", "H", "H", "H", "Pd", "Pd", "Pd", "Pd", "Pd", "Pd", "Pd", "Pd", "Pd", "H", "H", "H", "H", "H", "H", "H", "Pd", "Pd", "Pd", "Pd", "Pd", "Pd", "Pd", "Pd", "Pd", "H", "H", "H", "H", "H", "H", "H", "H", "H", "Pd", "Pd", "Pd", "Pd", "Pd", "Pd", "Pd", "Pd", "Pd", "H", "H", "H", "H", "H", "H", "H", "H", "H", "Pd", "Pd", "Pd", "Pd", "Pd", "Pd", "Pd", "Pd", "Pd"], "cartesian_positions_angstrom": [[-1.558, -0.918, -15.684], [-3.743, -2.872, -15.674], [-6.934, -3.426, -14.852], [-3.787, 1.54, -14.194], [-5.889, -0.308, -14.093], [-6.382, 2.437, -14.207], [-4.306, 4.23, -14.112], [-1.649, 3.353, -14.099], [-2.16, 6.098, -14.011], [-3.24, -1.248, -13.973], [-5.323, -3.09, -14.048], [-1.097, 0.561, -14.077], [-6.913, 1.005, -13.383], [-4.292, 0.079, -13.375], [-6.388, -1.784, -13.33], [-2.262, 1.807, -13.39], [-2.739, 4.561, -13.347], [-7.374, 3.613, -13.364], [-3.674, -2.817, -13.267], [-1.625, -0.931, -13.227], [-4.783, 2.759, -11.71], [-6.365, -0.019, -11.676], [-1.587, 2.778, -11.676], [-3.184, -0.024, -11.666], [-3.173, 5.542, -11.666], [-4.807, -2.756, -11.665], [-0.017, -0.001, -11.667], [-4.784, 2.759, -10.674], [-6.374, -0.003, -10.64], [-3.188, -0.001, -10.634], [-1.593, 2.765, -10.641], [-3.187, 5.526, -10.634], [-4.791, -2.761, -10.63], [-1.598, 8.282, -10.636], [-3.191, 1.844, -10.069], [-6.375, 1.84, -10.068], [-4.784, 4.599, -10.078], [-4.782, -0.921, -10.05], [-1.593, 4.604, -10.053], [-6.381, -3.683, -10.05], [-1.596, -0.92, -10.046], [-3.19, 1.843, -8.122], [-4.783, 4.6, -8.127], [-6.375, 1.841, -8.121], [-4.782, -0.92, -8.109], [-1.594, 4.603, -8.111], [-6.379, -3.683, -8.109], [-1.595, -0.92, -8.107], [-4.783, 2.762, -7.461], [-4.781, -2.764, -7.459], [-6.376, 0.002, -7.456], [-1.596, 2.761, -7.457], [-7.969, 2.76, -7.456], [-3.189, 0.003, -7.456], [-3.192, 5.52, -7.458], [-4.782, -2.762, -5.516], [-6.377, 0.0, -5.514], [-3.188, 0.001, -5.514], [-4.783, 2.761, -5.518], [0.001, -0.001, -5.515], [-1.595, 2.761, -5.515], [-3.19, 5.522, -5.516], [-6.377, -3.682, -4.862], [-1.595, 4.602, -4.862], [-4.783, -0.921, -4.862], [-6.376, 1.841, -4.861], [-1.594, -0.921, -4.862], [-3.189, 1.841, -4.861], [-4.783, 4.601, -4.862], [-6.377, -3.682, -2.917], [-1.594, 4.602, -2.917], [-4.783, -0.92, -2.917], [-6.377, 1.841, -2.917], [-1.594, -0.92, -2.917], [-3.188, 1.841, -2.917], [-4.783, 4.602, -2.917], [-4.783, -2.761, -2.277], [-6.377, 0.0, -2.277], [-3.188, 0.0, -2.277], [-4.783, 2.761, -2.277], [0.0, 0.0, -2.277], [-1.594, 2.761, -2.277], [-3.188, 5.522, -2.277], [-4.783, -2.761, -0.32], [-6.377, 0.0, -0.32], [-3.188, 0.0, -0.32], [-4.783, 2.761, -0.32], [0.0, 0.0, -0.32], [-1.594, 2.761, -0.32], [-3.188, 5.522, -0.32], [-6.377, -3.682, 0.32], [-1.594, 4.602, 0.32], [-4.783, -0.92, 0.32], [-6.377, 1.841, 0.32], [-1.594, -0.92, 0.32], [-3.188, 1.841, 0.32], [-4.783, 4.602, 0.32], [-6.377, -3.682, 2.277], [-1.594, 4.602, 2.277], [-4.783, -0.92, 2.277], [-6.377, 1.841, 2.277], [-1.594, -0.92, 2.277], [-3.188, 1.841, 2.277], [-4.783, 4.602, 2.277], [-4.783, -2.761, 2.917], [-6.377, 0.0, 2.917], [-3.188, 0.0, 2.917], [-4.783, 2.761, 2.917], [0.0, 0.0, 2.917], [-1.594, 2.761, 2.917], [-3.188, 5.522, 2.917], [-4.778, -2.758, 4.862], [-6.372, 0.003, 4.857], [-3.184, 0.0, 4.858], [-4.781, 2.764, 4.858], [0.004, 0.002, 4.858], [-1.589, 2.765, 4.857], [-3.184, 5.526, 4.858], [-6.373, -3.681, 5.514], [-1.59, 4.608, 5.513], [-4.78, -0.914, 5.518], [-6.375, 1.842, 5.515], [-1.589, -0.917, 5.515], [-3.184, 1.843, 5.505], [-4.776, 4.606, 5.515], [-3.181, 1.845, 7.438], [-1.582, -0.912, 7.456], [-1.589, 4.613, 7.452], [-6.373, 1.839, 7.456], [-6.372, -3.68, 7.456], [-4.77, 4.607, 7.458], [-4.776, -0.907, 7.462], [-4.776, -2.754, 8.095], [-4.772, 2.753, 8.101], [-3.171, 0.015, 8.11], [-1.598, 2.772, 8.1], [-3.175, 5.537, 8.12], [-1.581, 8.283, 8.122], [-6.379, 0.004, 8.128], [-4.773, -2.751, 10.037], [-1.6, 2.777, 10.032], [-4.768, 2.747, 10.036], [-3.163, 0.024, 10.052], [-3.178, 5.548, 10.072], [-6.38, -0.006, 10.087], [-7.943, 2.765, 10.078], [-4.769, 4.583, 10.666], [-4.748, -0.898, 10.687], [-6.393, -3.658, 10.679], [-1.577, -0.879, 10.803], [-6.335, 1.83, 10.802], [-1.618, 4.591, 10.807], [-3.174, 1.859, 10.84], [-3.249, -2.425, 12.468], [-5.856, -1.559, 12.542], [-5.288, -4.272, 12.519], [-2.642, 3.38, 12.971], [-2.123, 0.639, 12.997], [-4.772, 1.574, 13.015], [-3.164, 6.194, 13.116], [-7.426, 2.438, 13.099], [-6.95, -0.268, 13.155], [-5.241, 4.299, 13.104], [-4.274, -1.14, 13.149], [-6.413, -3.087, 13.127], [-1.159, -0.556, 14.038], [-6.28, 1.286, 14.044], [-2.12, 4.766, 14.074], [-3.79, 0.312, 14.583], [-1.527, 2.179, 14.638], [-4.302, 3.088, 14.621], [-3.221, -2.46, 14.862], [-3.188, 1.831, 15.443], [-2.666, -0.91, 15.562], [-3.683, 4.591, 15.515], [-1.596, 6.446, 15.596], [-1.049, 3.675, 15.538], [-5.86, 2.747, 15.474], [-0.537, 0.896, 15.503], [-5.332, 0.008, 15.574], [-4.798, -2.785, 15.587], [-3.174, 6.173, 16.998], [-5.406, 4.361, 16.979], [-2.665, 3.402, 17.033], [-7.433, 2.412, 16.889], [-4.784, 1.49, 17.028], [-2.16, 0.558, 17.046], [-6.976, -0.181, 16.829], [-4.446, -1.262, 16.529], [-6.468, -3.172, 16.632], [-4.277, 3.028, 17.901], [-6.4, 1.197, 17.997], [-3.742, 0.267, 18.004], [-2.14, 4.869, 18.004], [-5.856, -1.566, 18.052], [-3.191, -2.49, 18.004], [-1.61, 2.107, 17.955], [-5.346, -4.348, 17.929], [-1.083, -0.654, 18.007], [-3.769, 4.628, 19.317], [-5.96, 2.73, 19.248], [-3.208, 1.716, 19.375], [-1.677, 6.459, 19.491], [-5.305, -0.195, 19.215], [-2.764, -0.996, 19.488], [-0.989, 3.52, 19.088], [-4.884, -2.717, 19.52], [-0.614, 0.922, 19.53], [-4.82, 1.459, 20.407], [-6.953, -0.371, 20.484], [-4.307, -1.293, 20.488], [-2.723, 3.276, 20.399], [-6.448, -3.134, 20.433], [-5.373, 4.216, 20.314], [-2.19, 0.519, 20.431], [-7.496, 2.4, 20.435], [-3.247, 6.057, 20.472]]}}], "run_times": ["structure search with the learned potential PET-MAD, 6 runs (95 to 217 atoms): 518 to 1,387 s each on 16 vCPUs (AMD EPYC, Intel Xeon).", "r²SCAN relaxation in our DFT code (217 atoms): 459 s on 16 vCPUs (AMD EPYC).", "r²SCAN single point in our DFT code (217 atoms): 942 s on 16 vCPUs (AMD EPYC)."]}